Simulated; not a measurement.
{"formula": "Sc2ZrFe", "space_group": "Cmcm", "property": "relaxed structure and formation energy", "method": {"name": "r²SCAN", "program": "dft", "known_error": "On magnetic metals in our tests, it missed measured formation enthalpies by 0.08 eV per atom and volumes by 2% on average. Its competing phases and elements may have used any of our builds. Put on one zero, their energies agreed within 0.13 meV per atom in nine of ten, but about one magnetic run in fifty ended in another state."}, "notes": ["A learned potential took the relaxation's first steps, and DFT finished it. No distortion of lower symmetry was looked for, except any that an order of spins or orbitals brings, so the crystal may be unstable against one.", "The hull is built from a list of measured and predicted phases of these elements, in the same method. Most of those were relaxed by a learned potential and then loosely by DFT, which in a few left the potential's cell as it was.", "In our tests the cohesive energies of 22 transition metals missed by 0.4 eV per atom on average, and a compound carries its elements' errors in proportion.", "The states at the Fermi level are averaged over about 0.1 eV.", "The formation energy is relative to hcp Sc (ferromagnetic in r²SCAN, unlike the real metal; the moments lower that metal by about 40 meV per Sc atom), ω-Zr (lower in r²SCAN than its usual form) and ferromagnetic bcc Fe.", "Our list of phases has no other structure of this formula, so none was compared.", "r²SCAN puts the magnetic metals Cr, Fe and Co too low in energy beside many of their compounds, so one that has been made can seem unstable, most of all where that element is among its competing phases. In our tests, the formation energies of CoSb, Co₂P, Zr₂Co, HfCo₂, FeGe, FeSi and Cr₃Si lay about 0.1 to 0.2 eV per atom above measured ones, but those of Pt's alloys with Cr or Fe (CrPt₃, FePt, FePt₃ and Fe₃Pt) lay about as far below.", "r²SCAN can give a metal moments that are too large, or that the real one lacks, and can choose the wrong order."], "values": {"formation_energy_eV_per_atom": 0.013, "energy_above_hull_meV_per_atom": 96, "cohesive_energy_eV_per_atom": 4.59, "band_gap_eV": 0.0, "states_at_fermi_level_per_eV_per_atom": 0.75, "unenhanced_sommerfeld_coefficient_mJ_per_K2_per_mol_of_atoms": 1.77, "density_g_per_cm3": 4.79, "volume_Å3_per_atom": 20.52, "magnetic_order": "antiferromagnetic", "kind_of_order_is_decided_in_this_method": true, "net_moment_μB_per_formula_unit": 0.0, "dimensions_of_bonding": 3, "is_polar": false, "nearest_neighbours_Å": {"Zr–Fe": 2.58, "Sc–Fe": 2.71}, "neighbours": {"Sc": "3 Fe (2 at 2.71 and 1 at 2.91 Å), 6 Sc (3 at 3.20, 1 at 3.28 and 2 at 3.44 Å) and 4 Zr (2 at 3.28 and 2 at 3.29 Å)", "Zr": "2 Fe at 2.58 Å (84° apart), 8 Sc (4 at 3.28 and 4 at 3.29 Å) and 2 Zr at 3.44 Å", "Fe": "2 Zr at 2.58 Å and 6 Sc (4 at 2.71 and 2 at 2.91 Å)"}, "shortest_distances_of_other_pairs_Å": {"Fe–Fe": 3.44}, "lowest_mixture_of_other_formulas": [{"formula": "Sc", "share_of_atoms": 0.414}, {"formula": "ScZrFe4", "space_group": "F-43m", "share_of_atoms": 0.375, "formation_energy_eV_per_atom": -0.211, "structure_is_from": "the Materials Project"}, {"formula": "ScZr8", "space_group": "P6/mmm", "share_of_atoms": 0.211, "formation_energy_eV_per_atom": -0.02, "structure_is_by_analogy": true}], "energy_above_that_mixture_meV_per_atom": 96}, "structure": {"cell": {"a": 3.442, "b": 11.131, "c": 8.571}, "sites": [["Sc", "8f", 0, 0.1391, 0.0634], ["Zr", "4c", 0, 0.4335, 0.25], ["Fe", "4c", 0, 0.761, 0.25]], "relaxed_in": "r²SCAN", "before_relaxation": {"source": "a calculated one from the Alexandria database", "space_group": "Cmcm", "cell": {"a": 3.378, "b": 11.042, "c": 8.604}, "sites": [["Sc", "8f", 0, 0.1407, 0.0675], ["Zr", "4c", 0, 0.4304, 0.25], ["Fe", "4c", 0, 0.7632, 0.25]]}}, "notes_on_the_results": {"notes": ["The relaxed crystal is itself among the listed phases, one from Alexandria."]}, "run_times": {"relaxation_and_ground_state": ["The learned potential PET-OMat, first guess at the structure, which DFT may not use (8 atoms): 9 s on 4 vCPUs (AMD EPYC).", "r²SCAN single point, 7 runs (8 atoms): from 13 s (288 k-points, light settings) to 83 s (288 k-points, spin-polarised, light settings) on 4 vCPUs (AMD EPYC), summing to 3.8 min.", "r²SCAN single point, 14 runs (spin-polarised): from 12 s (16 atoms, 144 k-points, light settings) to 55 s (32 atoms, 72 k-points, light settings) on 16 vCPUs (AMD EPYC), summing to 6.0 min.", "r²SCAN relaxation, 2 runs (8 atoms, 288 k-points, spin-polarised): 26 s (7 steps) and 41 s (6 steps) on 16 vCPUs (AMD EPYC).", "r²SCAN single point (8 atoms, 288 k-points, spin-polarised, light settings): 53 s on 4 vCPUs (AMD EPYC).", "r²SCAN single point with band energies (8 atoms, 576 k-points, bands at 238 k-points, spin-polarised): 48 s on 16 vCPUs (AMD EPYC).", "Together these used 2.4 vCPU-hours."]}}